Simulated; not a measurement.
{"formula": "Sr2In3Al", "space_group": "P3m1", "property": "Bader charges", "method": {"name": "r²SCAN, with Bader's analysis of the density", "program": "our DFT code", "known_error": "In our tests on over 100 crystals, our DFT code's and VASP's mean charges of an element differed by 0.01 e in the median, and by about 0.3 e at most, in perchlorates, where our DFT code's match a calculation with all the electrons."}, "notes": ["Sites are numbered by element in the order of the structure's list, and are given only where an element's atoms differ by 0.05 e or more.", "A Bader charge is not an oxidation state: in a salt it's usually smaller, and in an alloy it also counts how the atoms share the space.", "Our own script averages the atoms' charges, and gives any maximum of the density on a bond between two like atoms of a non-metal or metalloid to those atoms.", "Electrons between the atoms, as in an electride, count as an atom's unless the density has a maximum there."], "values": {"mean_charges_e": {"Sr": 1.31, "In": -0.79, "Al": -0.25}, "charges_of_unlike_sites_e": {"In1": -1.01, "In2": -0.67, "In3": -0.69}, "mean_basin_volumes_Å3": {"Sr": 20.5, "In": 34.5, "Al": 27.4}}, "structure": {"cell": {"a": 4.964, "c": 8.06}, "sites": [["Sr", "1a", 0, 0, 0], ["Sr", "1a", 0, 0, 0.4952], ["In", "1b", "1/3", "2/3", 0.2115], ["In", "1b", "1/3", "2/3", 0.7934], ["In", "1c", "2/3", "1/3", 0.6951], ["Al", "1c", "2/3", "1/3", 0.297]], "relaxed_in": "r²SCAN", "starting_structure": "a calculated one from the Materials Project"}, "ground_state": {"method": "r²SCAN", "program": "our DFT code", "energy_above_hull_meV_per_atom": 16, "magnetic_order": "none"}, "run_times": {"this_property": ["Our DFT code, r²SCAN single point with Bader charges (6 atoms, 600 k-points): 17 s on 4 vCPUs (AMD EPYC)."]}}